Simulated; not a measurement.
{"subject": "Diffusion of one F adatom on bare TaC(100)", "series": ["Adatoms on bare TaC(100), in which the adatom changes", "F adatoms on bare faces of compounds and semiconductors, in which the substrate changes"], "substrate": "The cell has Ta₃₆C₃₆ and one adatom, in 9.45 × 9.45 Å at 90°, and is 22.2 Å high. The slab was cut from the bulk crystal, with 4 atomic layers. The lowest 2 are held at the bulk's places. Its lattice constants are r²SCAN+rVV10's. The clean slab was relaxed in each semilocal method, also from one random shake, which found nothing lower by over 0.02 eV.", "method": {"r²SCAN+rVV10": "Plane-wave PAW in the DFT code, with a cutoff of 570 eV (the middle of a smooth one), 4 × 4 k-points shifted off Γ, Gaussian smearing of 0.15 eV extrapolated to zero, and a dipole correction. Sites and saddles were run without spin, unless a test of each found a lower magnetic state. Each site and saddle is converged to 0.03 eV/Å on DFT's own forces, and each saddle's DFT curvature along its path is negative or nearly zero, unless a doubt says otherwise. Forces had an SCF tolerance of 1e-6 eV an atom, which is looser than the default. Each energy had the default, and the program's search for lower electronic states.", "rev-vdW-DF2": "Converged in the same way in the same cell, with a cutoff of 510 eV. Its points began at r²SCAN+rVV10's, and it had no search of its own for other sites or paths.", "RPBE": "Converged in the same way in the same cell, with a cutoff of 510 eV. Its points began at r²SCAN+rVV10's, and it had no search of its own for other sites or paths.", "search": "The learned potential PET-MAD-S v1.6.0 and then PET-OMAD-S v1.0.0, corrected to this case's 10 r²SCAN+rVV10 points, proposed the structures. From 6 unlike places it found 1 site and traced 1 path between sites. Exchange with the surface's atoms isn't covered. Every energy here is DFT's, but which sites a saddle joins, and the stability of each point in other directions, rest on that corrected potential.", "left_out": "The energies have no zero-point or thermal part, and no spin–orbit coupling. The cell is neutral, and the surface has no defects but those named."}, "known_errors": ["Against 87 measured barriers on flat faces, mostly of metals, r²SCAN+rVV10's median error is 26% (0.08 eV), more often too high than too low, which misses our mark of 20%. Between cases that share an adatom or a substrate and differ by over 0.1 eV, it has the right order in 169 of 186 pairs, with a mean error of 47% of the mean difference. The measurements have errors too, and those of different laboratories sometimes differ severalfold. Only 9 of them aren't on metals (Ge(001), Si(001), TiO2(110), graphene), and there the median error is 31% (0.09 eV), or 26% in PBEsol.", "Against 26 measured adsorption energies of metal atoms, nearly all on metals, r²SCAN+rVV10's median error is 26% (0.53 eV; always guessing the measured median gives 15%), and it binds too strongly in 21. That misses our mark of 10%.", "A harder search from other starts, begun on another potential, was made for 19 random cases of this sort (4 slower ones, on the less symmetric faces above all, had not ended, and may do worse). It changed 1 of 18 barriers by over 0.03 eV (+0.12 eV), and 3 more had a value in only one of the searches. Rearranged structures are only met by chance, and it met one over 0.1 eV below the usual search's lowest in 4 of those cases. In one its lowest site was 0.1 eV (3%) lower.", "Thicker or wider slabs of this sort weren't tried with an adatom."], "meanings": "An adsorption energy is from the clean slab and the free atom, and is negative where the atom binds. A barrier for hopping is the highest saddle on the lowest route that was found from the adatom's lowest site to a copy of it, less that site's energy. A structure counts as rearranged, and not as a site, if an atom of the slab has left its place, or if the adatom lies over 2 Å below where it would touch the slab from above (by covalent radii).", "energies_eV": {"barrier for hopping, in the easiest direction": {"r²SCAN+rVV10": 1.208, "rev-vdW-DF2": 1.112, "RPBE": 1.181}, "adsorption energy": {"r²SCAN+rVV10": -5.452, "rev-vdW-DF2": -5.479, "RPBE": -5.087}}, "agreement_between_methods": ["The barrier for hopping spans 0.096 eV among these 3 methods, or 8% of their mean size.", "The adsorption energy spans 0.392 eV among these 3 methods, or 7% of their mean size.", "They agree on the sign of each energy that more than one of them gives."], "rates_per_second": {"about": "At 25, 100, 250 and 400 °C, for crossing one copy of that saddle from the site that its barrier counts from, by transition-state theory with no tunnelling or recrossing. Every method takes r²SCAN+rVV10's prefactors, which treat the adatom alone, on a held slab, as a quantum harmonic oscillator. The prefactors haven't been checked against measurements, and an error of 0.1 eV in a barrier changes a rate 49-fold at 25 °C and 5.6-fold at 400 °C.", "hopping, in the easiest direction": {"prefactor": "6.4e12, 6.0e12, 5.7e12, 5.5e12 (from vibrations of 4.7, 4.7 and 17.2 THz at the site, and 7.2 and 9.8 THz across the saddle)", "r²SCAN+rVV10": "2.4e-8, 2.9e-4, 1.3e1, 5.0e3", "rev-vdW-DF2": "1.0e-6, 5.8e-3, 1.1e2, 2.6e4", "RPBE": "7.0e-8, 6.7e-4, 2.4e1, 7.9e3", "fastest_over_slowest": "42, 20, 8.4, 5.2"}}, "routes_in_r²SCAN+rVV10": {"barrier for hopping, in the easiest direction": "Routes of this height span the whole plane. On the corrected potential one of them has 1 move, of 3.1 Å, and advances by (3.1, 0.0) Å."}, "sites_and_saddles_in_r²SCAN+rVV10": {"lowest site": {"nearest_neighbours_A": "1 Ta at 1.90", "height_over_the_clean_slab's_outermost_atom_A": 2.01, "most_displaced_atom_of_the_slab": "Ta, by 0.29 Å", "adatom's_Bader_charge_e": -0.7, "adatom's_Hirshfeld_moment_muB": 0.0, "change_in_the_work_function_eV": 0.5, "atoms_around_the_adatom_A": "F 0.00 0.00 0.00; Ta 0.00 0.00 -1.90; C -1.58 1.58 -2.04; C 1.58 1.58 -2.04; C -1.58 -1.58 -2.04; C 1.58 -1.58 -2.04; Ta 3.16 0.00 -2.19; Ta 0.00 3.16 -2.19; Ta 0.00 -3.16 -2.19; Ta -3.16 0.00 -2.19"}, "saddle of the hop": {"energy_over_the_lowest_site_eV": 1.208, "nearest_neighbours_A": "2 Ta at 2.32", "height_over_the_clean_slab's_outermost_atom_A": 1.67, "most_displaced_atom_of_the_slab": "C, by 0.17 Å", "adatom's_Bader_charge_e": -0.77, "adatom's_Hirshfeld_moment_muB": 0.0, "change_in_the_work_function_eV": 0.44, "adatom's_rough_share_of_the_motion_along_the_path": 0.9, "atoms_around_the_adatom_A": "F 0.00 0.00 0.00; Ta 1.54 0.00 -1.74; Ta -1.54 0.00 -1.74; C 0.00 -1.66 -1.83; C 0.00 1.66 -1.83; C 3.13 -1.57 -1.65; C 3.13 1.57 -1.65; C -3.13 -1.57 -1.65; C -3.13 1.57 -1.65; Ta 1.57 -3.16 -1.86; Ta -1.58 -3.16 -1.86; Ta 1.57 3.16 -1.86; Ta -1.58 3.16 -1.86; C 1.57 0.00 -3.87; C -1.57 0.00 -3.87"}}, "clean_surface": {"work_function_eV": {"r²SCAN+rVV10": 3.59, "rev-vdW-DF2": 3.88, "RPBE": 3.41}, "top_layer's_d_band_centre_from_the_Fermi_level_eV": {"r²SCAN+rVV10": {"Ta": 0.7}}}, "free_atom": {"moment_muB": {"r²SCAN+rVV10": 1.0, "rev-vdW-DF2": 1.0, "RPBE": 1.0}}, "run_times": ["r²SCAN+rVV10 relaxation of a clean slab (72 atoms): 499 s on 16 vCPUs (AMD EPYC).", "search for sites and paths on the learned potential PET-MAD-S v1.6.0 (73 atoms): 82 s on 8 vCPUs (AMD EPYC).", "r²SCAN+rVV10 single points that steer the search in the DFT code (73 atoms): 681 s on 16 vCPUs (Intel Xeon).", "search for sites and paths on the learned potential PET-OMAD-S v1.0.0, corrected to the DFT points so far, 2 runs (73 atoms): 125 to 154 s each on 8 vCPUs (AMD EPYC).", "r²SCAN+rVV10 points that settle a minimum, and its search for lower states, in the DFT code (73 atoms): 1,866 s on 16 vCPUs (Intel Xeon).", "r²SCAN+rVV10 points that settle a saddle, and its search for lower states, in the DFT code (73 atoms): 1,071 s on 16 vCPUs (Intel Xeon).", "r²SCAN+rVV10 single point of a clean slab, with the search for lower states, in the DFT code (72 atoms): 703 s on 16 vCPUs (AMD EPYC).", "r²SCAN+rVV10 states of a free atom in the DFT code (1 atoms): 36 s on 8 vCPUs (AMD EPYC).", "r²SCAN+rVV10 single points for the adatom's vibrations in the DFT code, 2 runs (73 atoms): 725 to 870 s each on 16 vCPUs (AMD EPYC 9755, Intel Xeon 6975P-C).", "rev-vdW-DF2 relaxation of a clean slab, 2 runs (72 atoms): 44 to 298 s each on 16 vCPUs (AMD EPYC).", "rev-vdW-DF2 single point of a clean slab, with the search for lower states, in the DFT code (72 atoms): 810 s on 16 vCPUs (AMD EPYC 9755).", "rev-vdW-DF2 states of a free atom in the DFT code (1 atoms): 24 s on 8 vCPUs (AMD EPYC).", "rev-vdW-DF2 points that settle a minimum, and its search for lower states, in the DFT code (73 atoms): 342 s on 16 vCPUs (AMD EPYC).", "rev-vdW-DF2 points that settle a saddle, and its search for lower states, in the DFT code (73 atoms): 511 s on 16 vCPUs (Intel Xeon).", "RPBE relaxation of a clean slab, 2 runs (72 atoms): 25 to 300 s each on 16 vCPUs (AMD EPYC).", "RPBE single point of a clean slab, with the search for lower states, in the DFT code (72 atoms): 546 s on 16 vCPUs (Intel Xeon 6975P-C).", "RPBE states of a free atom in the DFT code (1 atoms): 22 s on 8 vCPUs (AMD EPYC 9755).", "RPBE points that settle a minimum, and its search for lower states, in the DFT code (73 atoms): 484 s on 16 vCPUs (Intel Xeon).", "RPBE points that settle a saddle, and its search for lower states, in the DFT code (73 atoms): 462 s on 16 vCPUs (AMD EPYC)."]}